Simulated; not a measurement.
{"film": "amorphous Y₂Si₂O₇", "guest": "La", "charge": "+3", "method": "Plane-wave PAW DFT in our DFT code, at Γ, in fixed periodic cells with one added atom of the guest. Many starts were proposed by a learned potential, and r²SCAN found every structure here, with a cutoff of 330 eV, coarse grids and a held total spin. Energies are single points at those structures, with a free spin and the program's search for lower electronic states, in r²SCAN, r²SCAN+rVV10 and PBEsol at 570 eV, and in HSE06 and DD-PBE0 at 510 eV. (The cutoffs are smooth, and the program's warnings quote their upper ends, 10% higher.) Another method may prefer another site, spin or path than r²SCAN's. DD-PBE0 is PBE0 with 1/ε∞ of exact exchange, here 0.32. A full shell with a wide gap was tested for a magnetic state only in r²SCAN. There is no spin–orbit coupling, and no thermal or zero-point term. A cell's highest filled and lowest empty Kohn–Sham levels are given where they lie at the guest, shifted for its images, which can put them outside the gap.", "cells": "The film is modelled by 5 periodic cells, with no surface, which were chosen from 8 for a low energy and a wide gap. They were quenched from the melt, with springs to keep hot anions from pairing: 5 by the learned potential NEP89, under 1 GPa, at a median of about 9 K/ps. The learned potential PET-MAD-S 1.6 then annealed each briefly and kept whichever of 210 or more local disturbances lowered it, and r²SCAN+rVV10 relaxed it to zero stress. This record uses 2 of them.", "check_against_measurements": "This film and charge haven't been checked. In the method's main check, which it missed, singly charged ions' barriers in SiO₂ and As₂Se₃ were about a quarter too low. Six looser comparisons were from 56% too low to 31% too high, and four disputed or doubtful measurements were missed by factors of 2 to 9.", "known_errors": "Cells' barriers scatter by a median 21% of their mean. A missed chain leaves a barrier too high, and a missed site too low. Searched twice as hard from another seed, 11 barriers under 2.8 eV moved by a mean of 7% (37% at worst). Higher ones are usually too high: 11 moved by a mean of 12% (39% at worst), mostly downwards. The RPA, at r²SCAN's structures, differed from 113 full shells' barriers by a mean of 4%, and VASP's r²SCAN from 14 barriers by 1%. In cells four times as large, 9 barriers at charge +1 moved by a mean of 1.4%, and 3 other saddles weren't found again. Real films have rarer and deeper traps, and other defects, than a few small cells do.", "film_alone": {"atoms_in_a_cell": {"O": 70, "Si": 20, "Y": 20}, "density_g_per_cm3": 4.04, "r²SCAN_permittivity_at_Γ_as_a_median_of_three_cells": {"static": 10.99, "optical": 3.09}, "gap_at_Γ_eV": {"r²SCAN": 4.9, "r²SCAN+rVV10": 4.79, "PBEsol": 4.26, "HSE06": 6.02, "DD-PBE0": 7.46}}, "definitions": "A cell's barrier is the highest top on the lowest chain of hops found that takes the guest from its lowest site to a site at least 10 Å away, and counts from the lowest site. The search, in r²SCAN, pulled the guest from the low sites in many directions, ran elastic bands between some of them, converged the saddles that mattered, and relaxed to both sides of each. The other methods were run only at the first site and r²SCAN's one or two highest tops, so they can miss their own highest. It's that atom's own barrier, with no field and no other defect. The charge is the whole cell's, and the barrier has no correction for its images. The film's strain energy is that of its atoms as they stand, with the guest taken away, over the untouched film. Its lasting change compares the last site with the first, each emptied and relaxed. Two of the film's atoms count as bonded up to 0.33 Å over their covalent radii's sum, unless both are Si, Ge, B or P and they share two or more N, O or C neighbours. A bond is listed as broken or made only if their distance also changes by over 0.5 Å, and a metal's contacts with metals, Si or Ge aren't listed.", "this_charge's_mean_energy_over_the_stablest_at_mid-gap_eV": {"r²SCAN": 0.0, "HSE06": 0.0}, "mean_barrier_eV": {"r²SCAN": 4.1, "r²SCAN+rVV10": 4.12, "PBEsol": 3.6, "HSE06": 3.95, "DD-PBE0": 4.0}, "methods_spread_percent_of_r²SCAN's": 13, "methods_agree_on_the_cells'_order": true, "rates": {"about": "log₁₀ of the rate a second of such a move, from each method's mean barrier, with an assumed prefactor of 10¹³ a second, no field, and the film and the charge unchanged. An error of 0.2 eV is 1.5 powers of ten at 400 °C.", "100 °C": {"r²SCAN": -42.4, "r²SCAN+rVV10": -42.6, "PBEsol": -35.6, "HSE06": -40.3, "DD-PBE0": -41.0, "r²SCAN's_slowest_and_fastest_cells": [-58.9, -25.7]}, "400 °C": {"r²SCAN": -17.7, "r²SCAN+rVV10": -17.8, "PBEsol": -14.0, "HSE06": -16.6, "DD-PBE0": -16.9, "r²SCAN's_slowest_and_fastest_cells": [-26.9, -8.5]}}, "by_cell": {"cell 1": {"search": "3 paths that a learned potential proposed, 550 pulls and 15 bands met 158 sites and 34 converged saddles, in 21,175 force calls, of which the last 9,186 gained little or nothing.", "barrier_eV": {"r²SCAN": 5.32, "r²SCAN+rVV10": 5.36, "PBEsol": 4.57, "HSE06": 5.08, "DD-PBE0": 5.15}, "r²SCAN": {"lowest_site": {"film's_bonds_changed": {"broken": {"Y–O": 13}, "made": {"Y–O": 12}}, "neighbours_Å": "O 2.34, O 2.44, O 2.55, O 2.60, O 2.67, O 2.72, O 2.79, O 2.80, O 3.07", "guest's_Bader_charge_e": 2.28, "cell's_moment_μB": 0, "film's_strain_energy_eV": 5.41, "atoms_within_3.6_Å_of_the_guest_xyz": "O -1.65 -0.37 -1.61; O 1.61 -0.39 -1.80; O 0.84 1.20 2.09; O -2.09 0.95 1.23; O -1.10 2.31 -0.77; O -1.16 -2.46 -0.01; O 0.97 -2.22 1.38; O 2.29 1.61 0.00; O -1.50 -1.30 2.34; Si 2.02 2.12 1.50; Si -2.26 0.17 2.64; Si -1.95 -2.58 1.40; O 0.83 2.31 -2.57"}, "highest_top": {"distance_from_the_lowest_site_Å": 1.4, "film's_bonds_changed_since_then": {"broken": {"Y–O": 12, "Si–O": 2}, "made": {"Y–O": 10, "Si–O": 3}}, "neighbours_Å": "O 2.09, O 2.32, O 2.52, O 2.57, O 2.57, O 2.62, O 2.79", "guest's_Bader_charge_e": 2.09, "cell's_moment_μB": 0, "highest_filled_level": {"over_the_film's_valence_edge_eV": -0.74, "share_on_the_guest": 0.06}, "lowest_empty_level": {"over_the_film's_valence_edge_eV": 3.27, "share_on_the_guest": 0.35}, "film's_strain_energy_eV": 8.01, "atoms_within_3.6_Å_of_the_guest_xyz": "O -1.67 1.19 -0.42; O 0.17 0.19 -2.31; O 2.42 0.53 0.46; O 0.96 -0.42 2.34; O 1.67 -1.74 -0.89; O -1.51 -1.59 -1.44; O -2.40 -0.49 1.35; Si 2.03 0.77 2.02; Si -1.19 -0.57 -2.71; Y 0.80 -2.99 0.90; O 1.35 2.28 1.85; Y -3.34 -0.31 -0.71; Y -2.42 2.20 1.32"}, "hops": [{"top_eV": 1.32, "neighbours_at_the_top_Å": "O 2.37, O 2.41, O 2.48, O 2.63, O 2.63, O 2.67, O 2.81, O 2.87, O 2.93", "next_site_eV": 0.66, "neighbours_there_Å": "O 2.37, O 2.45, O 2.54, O 2.55, O 2.60, O 2.63, O 2.75, O 2.81, O 3.02, O 3.32", "guest_moves_Å": 0.5, "film's_largest_move_Å": 1.7, "lesser_sites_passed": 1}, {"top_eV": 5.32, "neighbours_at_the_top_Å": "O 2.09, O 2.32, O 2.52, O 2.57, O 2.57, O 2.62, O 2.79", "next_site_eV": 1.18, "neighbours_there_Å": "O 2.18, O 2.48, O 2.48, O 2.53, O 2.56, O 2.80, O 3.27", "guest_moves_Å": 4.1, "film's_largest_move_Å": 4.0, "lesser_sites_passed": 2}, {"top_eV": 2.12, "neighbours_at_the_top_Å": "O 2.36, O 2.38, O 2.41, O 2.53, O 2.70, O 2.72, O 2.84", "next_site_eV": 0.19, "neighbours_there_Å": "O 2.52, O 2.53, O 2.53, O 2.55, O 2.64, O 2.66, O 2.69, O 2.85, O 3.13", "guest_moves_Å": 3.4, "film's_largest_move_Å": 1.1, "lesser_sites_passed": 2}, {"top_eV": 1.36, "neighbours_at_the_top_Å": "O 2.38, O 2.52, O 2.53, O 2.54, O 2.57, O 2.73, O 2.76, O 2.90, O 3.25", "next_site_eV": 0.23, "neighbours_there_Å": "O 2.29, O 2.48, O 2.54, O 2.55, O 2.64, O 2.70, O 2.83, O 3.26", "guest_moves_Å": 0.1, "film's_largest_move_Å": 1.2, "lesser_sites_passed": 2}, {"top_eV": 1.55, "neighbours_at_the_top_Å": "O 2.29, O 2.44, O 2.52, O 2.55, O 2.59, O 2.66, O 2.85", "next_site_eV": 0.81, "neighbours_there_Å": "O 2.28, O 2.44, O 2.52, O 2.55, O 2.58, O 2.59, O 2.94", "guest_moves_Å": 0.1, "film's_largest_move_Å": 1.3}, {"top_eV": 4.88, "neighbours_at_the_top_Å": "O 2.03, O 2.44, O 2.65, O 2.80, O 3.15, O 3.30", "next_site_eV": 3.77, "neighbours_there_Å": "O 2.08, O 2.47, O 2.53, O 2.58, O 2.69, O 2.74, O 2.89, O 3.04, O 3.19", "guest_moves_Å": 4.7, "film's_largest_move_Å": 1.7, "lesser_sites_passed": 2}], "film's_bonds_changed_at_the_end": {"broken": {"Y–O": 25, "Si–O": 2}, "made": {"Y–O": 25, "Si–O": 2}}, "lasting_change_in_the_film_eV": 0.55}}, "cell 2": {"search": "4 paths that a learned potential proposed, 518 pulls (6 of them drawing together atoms of the film that had lost a bond) and 25 bands met 133 sites and 44 converged saddles, in 19,016 force calls, of which the last 7,403 gained little or nothing.", "barrier_eV": {"r²SCAN": 2.87, "r²SCAN+rVV10": 2.87, "PBEsol": 2.64, "HSE06": 2.82, "DD-PBE0": 2.86}, "r²SCAN": {"lowest_site": {"film's_bonds_changed": {"broken": {"Y–O": 16, "Si–O": 1}, "made": {"Y–O": 17, "Si–O": 1}}, "neighbours_Å": "O 2.35, O 2.44, O 2.48, O 2.53, O 2.54, O 2.55, O 2.59", "guest's_Bader_charge_e": 2.3, "cell's_moment_μB": 0, "film's_strain_energy_eV": 6.06, "atoms_within_3.6_Å_of_the_guest_xyz": "O 0.63 2.09 0.85; O 0.83 -2.15 0.79; O 2.10 -0.14 -1.30; O -0.35 -0.16 2.50; O -1.76 -1.64 0.83; O -0.25 -1.23 -2.22; O -1.95 0.60 -1.59; Si -1.38 -0.28 -2.91"}, "highest_top": {"distance_from_the_lowest_site_Å": 9.4, "film's_bonds_changed_since_then": {"broken": {"Y–O": 16}, "made": {"Y–O": 16}}, "neighbours_Å": "O 2.29, O 2.41, O 2.46, O 2.56, O 2.58, O 2.60, O 2.76, O 2.98, O 3.20", "guest's_Bader_charge_e": 2.25, "cell's_moment_μB": 0, "film's_strain_energy_eV": 7.6, "atoms_within_3.6_Å_of_the_guest_xyz": "O 0.89 -0.10 -2.11; O -1.66 1.75 -0.03; O 1.05 0.34 2.21; O -0.69 -2.20 1.11; O 1.56 -2.01 -0.44; O 2.17 1.39 -0.39; O -1.70 -1.24 -1.78; O -1.90 0.14 2.29; Si 1.75 -1.53 -1.96; O 0.51 3.12 0.46; Si -1.01 3.24 -0.11; Y 0.93 -1.96 2.72; Y -3.46 0.53 0.76"}, "hops": [{"top_eV": 2.51, "neighbours_at_the_top_Å": "O 2.31, O 2.35, O 2.37, O 2.51, O 2.62, O 2.65, O 3.06", "next_site_eV": 1.56, "neighbours_there_Å": "O 2.33, O 2.38, O 2.43, O 2.52, O 2.62, O 2.66, O 2.68, O 2.98, O 3.19", "guest_moves_Å": 2.1, "film's_largest_move_Å": 4.0, "lesser_sites_passed": 5}, {"top_eV": 2.01, "neighbours_at_the_top_Å": "O 2.33, O 2.35, O 2.46, O 2.48, O 2.65, O 2.71, O 3.04, O 3.06, O 3.09", "next_site_eV": 1.8, "neighbours_there_Å": "O 2.34, O 2.35, O 2.47, O 2.54, O 2.55, O 2.66, O 2.99, O 3.08, O 3.14", "guest_moves_Å": 0.2, "film's_largest_move_Å": 1.5}, {"top_eV": 2.56, "neighbours_at_the_top_Å": "O 2.44, O 2.44, O 2.46, O 2.49, O 2.65, O 2.69, O 2.78, O 3.12", "next_site_eV": 0.34, "neighbours_there_Å": "O 2.33, O 2.34, O 2.50, O 2.52, O 2.53, O 2.63, O 2.69, O 2.84, O 3.10", "guest_moves_Å": 3.3, "film's_largest_move_Å": 1.7, "lesser_sites_passed": 1}, {"top_eV": 2.87, "neighbours_at_the_top_Å": "O 2.29, O 2.41, O 2.46, O 2.56, O 2.58, O 2.60, O 2.76, O 2.98, O 3.20", "next_site_eV": 2.43, "neighbours_there_Å": "O 2.28, O 2.43, O 2.45, O 2.53, O 2.55, O 2.79, O 2.92, O 2.98", "guest_moves_Å": 3.9, "film's_largest_move_Å": 2.0, "lesser_sites_passed": 7}, {"top_eV": 2.68, "neighbours_at_the_top_Å": "O 2.27, O 2.32, O 2.51, O 2.51, O 2.55, O 2.67, O 2.87, O 3.19", "next_site_eV": 2.49, "neighbours_there_Å": "O 2.29, O 2.33, O 2.49, O 2.52, O 2.60, O 2.65, O 2.86", "guest_moves_Å": 0.5, "film's_largest_move_Å": 1.2, "lesser_sites_passed": 2}, {"top_eV": 2.71, "neighbours_at_the_top_Å": "O 2.29, O 2.34, O 2.50, O 2.51, O 2.64, O 2.71, O 2.93, O 3.23", "next_site_eV": 0.0, "neighbours_there_Å": "O 2.35, O 2.44, O 2.48, O 2.53, O 2.54, O 2.55, O 2.59", "guest_moves_Å": 1.4, "film's_largest_move_Å": 3.0, "lesser_sites_passed": 1}], "film's_bonds_changed_at_the_end": "none", "lasting_change_in_the_film_eV": 0.0}}}, "doubts": ["Some of these results are doubtful; see the notes after them."], "notes_on_the_results": {"doubts": ["In the single step over the highest top in cell 2, one of the film's atoms moves 1.1 Å, and the guest only 0.3 Å. That may be what frees the guest, or a lower chain may avoid it."]}, "run_times": ["further relaxations at one charge, in r²SCAN at the searches' cutoff, in our DFT code, 2 runs (111 atoms): 782 to 1,046 s each on 8 vCPUs (AMD EPYC).", "a stretch of the search for hops, in r²SCAN at the searches' cutoff, in our DFT code, 9 runs (111 atoms): 5 to 8,738 s each on 16 vCPUs (AMD EPYC, AMD EPYC 9755, Intel Xeon, Intel Xeon 6975P-C).", "searches for saddles and their ends with a learned potential, and not DFT, 4 runs (111 atoms): 874 to 1,003 s each on one shared H100.", "saddles from proposed paths, in r²SCAN at the searches' cutoff, in our DFT code, 2 runs (111 atoms): 3,720 to 5,164 s each on 8 vCPUs (Intel Xeon).", "a stretch of the search for hops, in r²SCAN at the searches' cutoff, in our DFT code (111 atoms): 1,421 s on one H100.", "single points in r²SCAN, with the search for lower states, in our DFT code, 8 runs (110 to 111 atoms): 187 to 460 s each on 8 vCPUs (AMD EPYC, AMD EPYC 9755).", "single points in r²SCAN, then r²SCAN+rVV10, then PBEsol, with the search for lower states, in our DFT code, 5 runs (111 atoms): 130 to 167 s each on 8 vCPUs (AMD EPYC 9755).", "single points in HSE06, then DD-PBE0, with the search for lower states, in our DFT code, 5 runs (111 atoms): 16 to 26 s each on one H100.", "relaxations of the film with the guest taken out, in r²SCAN at the searches' cutoff, in our DFT code, 2 runs (110 atoms): 291 to 498 s each on 4 vCPUs (AMD EPYC 9755).", "bands that could complete a lower chain, in r²SCAN at the searches' cutoff, in our DFT code (111 atoms): 27 s on one H100."]}